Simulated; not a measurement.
{"material": "amorphous Si₇₀La₁₃Zr₁₀P₇ oxide", "family": "silicate glasses and oxynitrides", "design": {"base": "Si", "second": "La", "second_percent": 13, "third": "P", "third_percent": 7, "fourth": "Zr", "fourth_percent": 10, "nitrogen": 0}, "nominal_atomic_percent": {"La": 4.38, "O": 66.33, "P": 2.36, "Si": 23.57, "Zr": 3.37}, "method": "One cell of this glass, which learned potentials quenched from the melt and DFT then relaxed. One cell's values scatter about the glass's. Springs kept the hot anions from pairing. So fast a quench leaves more disorder than a real glass has, and the composition may really crystallise or unmix. VASP then calculated the cells in r²SCAN+rVV10 at one k-point, without spin. A learned potential proposes how the ions follow a strain or a field, and directions in which it slides are pinned. That can leave one cell's modulus a fifth too high. The moduli are Voigt's averages, an upper bound. Neighbours are counted within 1.32 times the cation's usual distance to its three nearest anions, and their means are over the cations. The mean bond length averages each kind of bond's median. The formation energy is from the elements' crystals and molecules, with no correction. The electrons' responses are plain r²SCAN's. The spectrum is of independent electrons on a finer mesh, with the empty bands raised by HSE06's shift. Tauc's line is fitted where α is 30,000 to 200,000 per cm, and no gap is given where it ends well below the cells' lowest transitions. The index is at 633 nm, from ε∞ in a finite field, with that spectrum's dispersion.", "check_against_measurements": {"summary": "Against measurements on dense films and bulk glasses of oxides and oxynitrides, this method's mean error, and its root-mean-square error in a change, were: density 1% low and 5% (45 cases); Young's modulus 18% low and 21% (29 cases); index 1% high and 3% (34 cases); dielectric constant κ 3% low and 37% (76 cases); Tauc gap 13% low and 23% (31 cases, and 1 with no value). Over amorphous materials of all sorts, they were 1% high and 2% for 50 bond lengths, and 1% high and 13% for 53 coordination numbers. No formation energy or thermal conductivity was compared.", "properties": {"density": {"bar": "met", "least_change_taken_as_resolved": "12%"}, "Young's modulus": {"bar": "missed, with an error in a change of 21% (23% among films), against a bar of 11% and 64% for predicting no change", "least_change_taken_as_resolved": "26%"}, "refractive index": {"bar": "missed, with an error in a change of 4.1% among films, against a bar of 3.5% and 19% for predicting no change", "least_change_taken_as_resolved": "7%"}, "dielectric constant κ": {"bar": "missed, with an error in a change of 37% (45% among films), against a bar of 15% and 90% for predicting no change", "least_change_taken_as_resolved": "45%"}, "Tauc gap": {"bar": "missed, with an error in a change of 23%, against a bar of 9% and 39% for predicting no change", "least_change_taken_as_resolved": "26%"}, "mean bond length": {"bar": "missed, with an error in a change of 2.7% among films, against a bar of 2% and 22% for predicting no change", "least_change_taken_as_resolved": "4%"}, "mean coordination number": {"bar": "missed, with an error in a change of 13% (15% among films), against a bar of 10% and 69% for predicting no change", "least_change_taken_as_resolved": "17%"}}}, "atoms_in_the_cell": {"La": 4, "O": 67, "P": 2, "Si": 24, "Zr": 4}, "density_g_per_cm3": 2.98, "youngs_modulus_gpa": 49.009, "mean_coordination": 4.382, "mean_bond_length_angstrom": 1.806, "formation_energy_ev_per_atom": -3.076, "static_dielectric_constant": 6.446, "refractive_index": 1.589, "tauc_gap_ev": 6.451, "bulk_modulus_gpa": 28.38, "shear_modulus_gpa": 20.215, "electronic_dielectric_constant": 2.488, "hse06_gap_between_levels_at_gamma_ev": 5.476, "failures": [], "structure_from_the_learned_potential": {"cubic_cell_side_angstrom": 11.481, "positions_angstrom": {"La": [[8.551, 6.393, 6.598], [6.101, 4.074, 0.973], [1.188, 10.516, 10.446], [4.14, 1.707, 10.148]], "O": [[4.196, 6.302, 7.635], [4.77, 6.993, 10.202], [1.946, 5.368, 4.922], [9.474, 6.871, 8.499], [6.851, 6.253, 4.982], [6.569, 5.795, 8.602], [0.144, 1.161, 9.933], [7.657, 2.788, 4.095], [2.212, 6.731, 10.915], [7.823, 10.173, 8.163], [6.026, 0.931, 11.068], [0.537, 3.227, 3.925], [10.082, 2.027, 4.891], [11.292, 7.684, 10.31], [7.884, 9.28, 3.387], [9.469, 8.279, 5.944], [2.964, 8.679, 9.354], [9.599, 2.823, 11.254], [4.767, 4.893, 5.127], [2.572, 1.69, 2.175], [9.481, 10.718, 4.818], [1.387, 6.805, 8.418], [7.755, 1.276, 7.231], [5.608, 3.792, 10.107], [10.672, 5.285, 1.978], [8.675, 6.832, 2.897], [9.463, 8.799, 1.267], [3.488, 8.718, 0.496], [2.604, 8.205, 6.561], [2.939, 2.985, 4.893], [10.487, 8.639, 3.571], [0.757, 2.995, 0.701], [0.255, 9.715, 5.585], [7.813, 10.633, 0.464], [3.774, 1.869, 7.35], [5.347, 10.423, 1.308], [8.231, 4.491, 1.697], [7.029, 10.703, 5.627], [0.794, 0.569, 3.713], [11.093, 0.04, 7.567], [2.856, 10.549, 2.43], [0.824, 0.055, 1.109], [2.021, 11.407, 6.46], [3.504, 3.243, 0.312], [5.661, 1.547, 4.74], [6.037, 2.158, 2.32], [7.466, 0.397, 3.384], [5.659, 11.034, 7.873], [10.04, 2.35, 8.173], [0.959, 9.474, 8.083], [2.54, 0.327, 8.978], [1.16, 2.132, 7.67], [4.571, 7.164, 4.407], [7.87, 3.52, 8.812], [8.877, 8.726, 10.301], [5.966, 9.869, 10.29], [9.373, 4.687, 4.205], [8.659, 3.629, 6.383], [10.248, 10.866, 11.214], [5.673, 5.486, 2.825], [0.295, 5.058, 10.195], [9.26, 6.107, 10.999], [10.343, 1.719, 2.364], [2.446, 4.238, 2.519], [5.94, 8.275, 8.194], [5.731, 3.61, 7.387], [3.27, 11.233, 11.389]], "P": [[5.568, 5.961, 4.248], [6.665, 1.706, 3.59]], "Si": [[6.289, 10.916, 0.059], [3.754, 10.25, 1.086], [2.033, 8.246, 8.044], [6.369, 4.151, 8.756], [11.338, 1.455, 8.379], [9.217, 5.321, 2.663], [2.405, 1.066, 7.556], [11.222, 1.833, 3.702], [9.112, 9.779, 0.036], [0.903, 6.494, 9.964], [9.031, 3.245, 4.842], [1.767, 0.309, 2.398], [6.322, 9.754, 8.737], [9.663, 7.319, 10.014], [10.291, 9.292, 5.038], [0.703, 10.548, 6.854], [1.96, 3.979, 4.056], [7.136, 11.266, 7.138], [2.275, 3.083, 1.347], [9.113, 8.364, 2.755], [5.313, 6.842, 8.655], [8.559, 2.62, 7.685], [3.422, 7.768, 10.676], [7.957, 10.605, 4.308]], "Zr": [[10.757, 1.384, 0.42], [10.415, 4.564, 0.131], [3.302, 6.494, 5.814], [4.631, 2.897, 5.861]]}}, "structure_relaxed_by_dft": {"cubic_cell_side_angstrom": 11.499, "positions_angstrom": {"La": [[8.653, 6.411, 6.572], [6.13, 4.04, 0.976], [1.187, 10.528, 10.459], [4.125, 1.738, 10.165]], "O": [[4.218, 6.335, 7.628], [4.791, 7.029, 10.204], [1.946, 5.367, 4.953], [9.525, 6.857, 8.508], [6.893, 6.175, 5.015], [6.591, 5.824, 8.61], [0.133, 1.154, 9.955], [7.657, 2.763, 4.13], [2.232, 6.751, 10.913], [7.829, 10.23, 8.209], [6.027, 0.972, 11.092], [0.529, 3.215, 3.952], [10.087, 2.013, 4.909], [11.32, 7.696, 10.327], [7.894, 9.275, 3.4], [9.456, 8.349, 5.93], [2.967, 8.698, 9.349], [9.624, 2.812, 11.255], [4.777, 4.871, 5.13], [2.548, 1.699, 2.195], [9.516, 10.761, 4.759], [1.378, 6.826, 8.422], [7.749, 1.297, 7.229], [5.603, 3.834, 10.117], [10.707, 5.286, 1.982], [8.703, 6.822, 2.91], [9.435, 8.806, 1.265], [3.486, 8.767, 0.467], [2.616, 8.222, 6.557], [2.941, 2.972, 4.908], [10.504, 8.648, 3.563], [0.742, 3.0, 0.71], [0.25, 9.735, 5.594], [7.824, 10.667, 0.419], [3.754, 1.9, 7.387], [5.355, 10.468, 1.301], [8.27, 4.474, 1.692], [7.079, 10.702, 5.648], [0.781, 0.553, 3.725], [11.099, 0.038, 7.58], [2.861, 10.575, 2.428], [0.818, 0.053, 1.115], [2.012, 11.437, 6.474], [3.49, 3.244, 0.326], [5.663, 1.525, 4.77], [6.037, 2.155, 2.355], [7.453, 0.384, 3.393], [5.651, 11.062, 7.854], [10.032, 2.339, 8.201], [0.963, 9.493, 8.086], [2.523, 0.335, 8.993], [1.134, 2.137, 7.684], [4.645, 7.142, 4.416], [7.87, 3.53, 8.833], [8.887, 8.719, 10.308], [5.943, 9.922, 10.297], [9.39, 4.664, 4.2], [8.674, 3.635, 6.395], [10.274, 10.854, 11.229], [5.724, 5.437, 2.852], [0.316, 5.061, 10.208], [9.302, 6.103, 11.018], [10.353, 1.721, 2.372], [2.419, 4.248, 2.539], [5.941, 8.319, 8.2], [5.738, 3.622, 7.4], [3.267, 11.283, 11.407]], "P": [[5.614, 5.915, 4.271], [6.66, 1.69, 3.621]], "Si": [[6.293, 10.964, 0.048], [3.76, 10.293, 1.08], [2.035, 8.262, 8.04], [6.377, 4.182, 8.764], [11.336, 1.451, 8.401], [9.247, 5.311, 2.664], [2.391, 1.081, 7.571], [11.227, 1.823, 3.719], [9.114, 9.781, 0.021], [0.914, 6.505, 9.974], [9.037, 3.233, 4.855], [1.759, 0.308, 2.41], [6.314, 9.799, 8.747], [9.691, 7.318, 10.027], [10.311, 9.333, 5.017], [0.696, 10.571, 6.863], [1.953, 3.974, 4.084], [7.146, 11.297, 7.148], [2.259, 3.093, 1.366], [9.121, 8.361, 2.758], [5.336, 6.875, 8.654], [8.559, 2.633, 7.701], [3.437, 7.798, 10.674], [7.973, 10.612, 4.306]], "Zr": [[10.756, 1.367, 0.424], [10.455, 4.554, 0.134], [3.323, 6.522, 5.8], [4.632, 2.889, 5.883]]}}, "run_times": ["melt and quench on the learned potential PET-MAD-S 1.6 (with VASP's single points, to correct its pressure), 6 runs (98 to 101 atoms): 7,272 to 8,296 s each on 4 vCPUs (AMD EPYC).", "r²SCAN+rVV10 relaxation in VASP, 6 runs (98 to 101 atoms): 253 to 1,716 s each on 16 vCPUs (AMD EPYC, Intel Xeon).", "r²SCAN response to a field in VASP, 4 runs (98 to 101 atoms): 1,980 to 3,247 s each on 16 vCPUs (AMD EPYC).", "r²SCAN response to a field in VASP (again, by damped steps, as the Born charges had missed their sum rule), 2 runs (98 to 101 atoms): 2,597 to 2,627 s each on 16 vCPUs (AMD EPYC).", "r²SCAN+rVV10 force constants in VASP, 4 runs (98 to 101 atoms): 739 to 977 s each on 16 vCPUs (AMD EPYC, Intel Xeon).", "r²SCAN+rVV10 elastic constants in VASP, 5 runs (98 to 101 atoms): 1,084 to 1,891 s each on 16 vCPUs (AMD EPYC, Intel Xeon).", "HSE06 levels in VASP, 4 runs (98 to 101 atoms): 201 to 269 s each on 16 vCPUs (AMD EPYC).", "r²SCAN optical spectrum in VASP, 4 runs (98 to 101 atoms): 858 to 1,081 s each on 16 vCPUs (AMD EPYC, Intel Xeon)."]}